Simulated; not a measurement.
{"formula": "Y3MoB7", "space_group": "Cmcm", "property": "orbital make-up of the electronic states", "method": {"name": "r²SCAN, with Löwdin's projections of the states", "program": "our DFT code", "known_error": "In our tests on 61 crystals, our DFT code and VASP agreed within 0.05 eV on a centre and 1 point on a share nine times in ten, but another choice of orbitals often changes a share by 10 to 60% of itself, and typically moves a centre by 0.1 eV, or by 0.3 for an early metal's d and 0.7 for a metal's p."}, "notes": ["Our DFT code projects the states on free atoms' orbitals, made orthogonal by Löwdin's method, and our own script averages over energy, so counts and shares are approximate.", "A shell's centre is the mean energy of the middle 80% of its filled states, over all its element's atoms, and its marks are the means around their 10% and 90% points. Its count includes its share of the bonds, so a formally empty shell has one too.", "Energies are from the Fermi level, and states are counted down to −17 eV. A shell may have gaps between its marks, so its centre is a mean and needn't be a level. Weight in a distant band can pull a mark far out, and the centre too.", "Densities of states are of both spins, and are converged to about 5%, except beside narrow peaks and in dips. Those at the Fermi level are averaged over about 0.1 eV, so beside a steep edge they take in its tail.", "The rest of the states lies in shells that aren't named, such as most elements' outer s, or in no orbital, as between the atoms. Most metals' empty p shells aren't projected on, so their neighbours' counts and shares take in part of that weight.", "The d shell of Y is wide enough to take in part of the neighbours' states, so its weight in the filled states and at the Fermi level can be too high."], "structure": {"cell": {"a": 3.479, "b": 15.997, "c": 9.476}, "sites": [["Y", "4c", 0, 0.243, 0.25], ["Y", "8f", 0, 0.1064, 0.5601], ["Mo", "4c", 0, 0.0535, 0.25], ["B", "4c", 0, 0.4566, 0.25], ["B", "8f", 0, 0.2726, 0.5337], ["B", "8f", 0, 0.3657, 0.6476], ["B", "8f", 0, 0.4803, 0.5925]], "relaxed_in": "r²SCAN", "starting_structure": "a calculated one from the Alexandria database"}, "values": {"filled_shells": {"Y 4d": {"electrons_per_atom": 2.0, "centre_eV": -2.94, "lower_mark_eV": -8.4, "upper_mark_eV": -0.5}, "Mo 4d": {"electrons_per_atom": 4.9, "centre_eV": -3.22, "lower_mark_eV": -7.9, "upper_mark_eV": -0.9}, "B 2p": {"electrons_per_atom": 2.4, "centre_eV": -3.61, "lower_mark_eV": -8.0, "upper_mark_eV": -1.2}}, "states_at_the_fermi_level_per_eV_per_atom": 0.17, "mean_states_per_eV_per_atom_in_ranges_from_the_fermi_level": {"−1.5 to 0 eV": 0.32, "−0.3 to 0 eV": 0.23, "0 to 0.3 eV": 0.28, "0 to 1.5 eV": 0.23}, "shares_at_the_fermi_level_percent": {"Y 4d": 39, "Mo 4d": 28, "B 2p": 27, "the rest": 6}, "states_at_the_fermi_level_per_eV_per_atom_of_its_element": {"Y 4d": 0.24, "Mo 4d": 0.51, "B 2p": 0.071}}, "ground_state": {"method": "r²SCAN", "program": "our DFT code", "energy_above_hull_meV_per_atom": 0, "magnetic_order": "none"}, "notes_on_the_results": {"notes": ["Within 1.5 eV of the Fermi level the density of states, per eV and atom and averaged over about 0.1 eV, is highest (0.58) at the lower end of that range. Within 1.5 eV of the Fermi level it is lowest (0.16) at −0.05 eV."]}, "run_times": {"this_property": ["Our DFT code, r²SCAN single point with density of states (22 atoms, 484 k-points, 2,527-point k-mesh for the density of states): 70 s on 16 vCPUs (AMD EPYC)."]}}